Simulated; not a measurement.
{"property": "migration barrier of a dopant or an impurity", "host": "Si2N2O", "host_structure": "orthorhombic", "guest": "Mo", "defect": "interstitial Mo", "charge": 2, "unpaired_electrons": 4, "choice_of_charge": "A rough first look in r²SCAN tried the charges +6, +5, +4, +3 and +2, and set aside +6 and +5, for which it had no lowest form that held its carriers. This one was taken as the lowest of the rest over part of the gap. It needn't be the stable one at a given Fermi level.", "definition": "The highest point of the lowest path that was found on which the guest can travel without end in at least one direction, counted from the defect's lowest form (a form is a relaxed local minimum), at a fixed charge and spin. As for diffusion in equilibrium, the path needn't pass through that form, though a guest that starts there has to get out of it first. The guest may take a host atom's site while that atom stays beside it (within 3.3 Å for the lowest form, unless the path has a lower one, and about 4.7 Å on the way, or 0.3 Å more in the larger cell). It leaves out the energy to form the defect, and any trapping at others.", "method": "Plane-wave PAW DFT in our DFT code, on the host's r²SCAN lattice, with the supercell fixed and all atoms free. Forms were relaxed from many starts and joined by climbing-image elastic bands, in r²SCAN at 420 eV, in 80 sites with one mean-value k-point. The search then went on from its low forms and hops in 240 sites with the Γ point. In all it took 380 relaxations and 272 bands in r²SCAN. r²SCAN's barrier is from single points on the deciding structures, at 520 eV with one mean-value k-point. HSE06's adds to each of those the change from r²SCAN to HSE06 in the 80-site cell, where both relaxed the forms and the bands. HSE06 had no search of its own. The number of unpaired electrons was held, and a path on which it changes could be lower. A charged cell has a uniform background, and no correction, which would nearly cancel in a barrier. There is no zero-point, thermal, spin–orbit or added dispersion term.", "known_errors": "Against measured barriers of interstitials, r²SCAN missed 13 in covalent semiconductors, mostly silicon, by 0.11 eV on average (at worst 0.75 too low); 5 of H, Li and He in TiO₂, SnO₂ and In₂O₃ by 0.42 eV on average (at worst 1.15 too low); and 10 loosely measured ones, most in nitrides, by 0.43 eV on average (at worst 1.15 too low). HSE06 did about as well. None was of a halogen or in HfO₂, ZrO₂ or Al₂O₃, and a measured barrier can include trapping or be along a harder direction. The search can miss a lower form or path. A second one, with other random starts and twice the effort, moved 3 of 97 barriers by over 0.1 eV. VASP, on the same structures, came within 0.02 eV of 18 r²SCAN barriers of closed-shell defects in hosts with a gap, on average, and 0.11 at worst.", "migration_barrier_eV": {"r2SCAN": 0.47, "HSE06": 0.46}, "r2SCAN_barrier_is_for_travel": "along [0 0 1]", "directions": {"about": "These are r²SCAN's as relaxed, and those by extent count from form A. Directions and planes are in the conventional cell, and stand for their equivalents, which together may span more dimensions than one path does. All but the lowest had a lighter search, and so are upper bounds.", "r2SCAN_barriers_by_extent_of_travel_eV": {"along [0 0 1]": 0.47}}, "path": {"about": "Structures and energies here are r²SCAN's as relaxed, before the final single points, and energies count from form A. A letter stands for all of a form's copies by symmetry, and a hop may be taken either way. Up to five of the lowest forms are listed, with those on the path. Other atoms than those named may lie well off their sites.", "forms": {"A": {"r2SCAN_energy_eV": 0.0, "is": "Mo between the sites. Nearest to the guest are 1 O at 2.19 Å, 3 N at 2.26 to 2.49 Å and 1 O at 2.57 Å."}, "B": {"r2SCAN_energy_eV": 0.07, "is": "Mo between the sites. Nearest to the guest are 2 O at 2.05 to 2.18 Å and 2 N at 2.36 Å."}, "C": {"r2SCAN_energy_eV": 0.23, "is": "Mo between the sites. Nearest to the guest are 2 O at 2.24 to 2.27 Å, 2 N at 2.32 Å and 1 O at 2.47 Å."}}, "hops": [{"hop": 1, "between": ["C", "A"], "largest_moves": "Mo by 0.6 Å", "r2SCAN_energies_along_it_eV": [0.23, 0.33, 0.21, 0.05, 0.0]}, {"hop": 2, "between": ["B", "C"], "largest_moves": "Mo by 1.6 Å", "r2SCAN_energies_along_it_eV": [0.07, 0.28, 0.47, 0.36, 0.23], "is_the_highest": true, "its_moments_or_occupations_change_on_the_way": true}, {"hop": 3, "between": ["A", "B"], "largest_moves": "Mo by 1.0 Å", "r2SCAN_energies_along_it_eV": [0.0, 0.11, 0.27, 0.14, 0.07]}], "a_sequence_of_hops_that_repeats": [1, 2, 3], "at_the_highest_saddle": "Nearest to the guest are 2 O at 2.16 to 2.33 Å, 1 N at 2.35 Å and 2 N at 2.56 to 2.67 Å."}, "other_spins_with_energies_over_this_lowest_form": [{"unpaired_electrons": 2, "lowest_form_eV": {"r2SCAN_in_the_smaller_cell": 0.28}, "top_of_its_path_eV": {"r2SCAN_in_the_smaller_cell": 1.03}}, {"unpaired_electrons": 0, "is_a_closed_shell": true, "lowest_form_eV": {"r2SCAN_in_the_smaller_cell": 0.93}, "top_of_its_path_eV": {"r2SCAN_in_the_smaller_cell": 2.29}}], "r2SCAN_as_relaxed_by_sites_in_the_supercell_eV": {"80": 0.47, "240": 0.47, "80, for the larger cell's form and saddle": 0.47}, "structures": {"about": "The cells are the host's r²SCAN ones. The atoms are those within 4.5 Å of the guest, in Å from it, as r²SCAN relaxed them. The saddle needn't lie beside the lowest form.", "space_group": "Cmc2_1 (36)", "conventional_cell_ang": [[8.884, 0.0, 0.0], [0.0, 5.501, 0.0], [0.0, 0.0, 4.856]], "supercell_ang": [[8.884, 11.003, 0.0], [8.884, -11.003, 0.0], [8.884, 0.0, -14.568]], "lowest_form": ["Mo 0.00 0.00 0.00", "O -0.30 2.16 0.24", "N 1.62 -1.54 -0.31", "N 2.01 1.10 -0.31", "N -2.02 -1.44 -0.28", "O -0.23 -1.14 -2.29", "Si 2.68 -0.35 0.49", "O -0.23 -1.06 2.57", "Si 1.37 -1.47 -2.07", "Si 1.32 2.52 0.49", "N -2.73 1.22 -0.31", "Si -1.83 -1.41 -2.04", "N 2.27 -0.18 2.13", "Si -3.13 -0.28 0.46", "Si -1.92 2.53 0.47", "Si 1.32 -3.12 0.46", "O -0.25 -3.41 0.20", "N -2.72 -0.13 2.12", "Si 1.34 -1.43 2.90", "Si 2.57 1.32 -2.00", "N 2.27 -0.19 -2.75", "Si -1.81 -3.06 0.46", "Si -1.82 -1.39 2.89", "N 1.70 2.59 2.14", "N -2.74 -0.15 -2.74", "Si -3.12 1.37 -2.00", "N 1.70 -2.92 2.12", "N -2.23 2.63 2.13", "N 1.66 2.57 -2.73", "Si 2.64 1.35 2.90", "N -2.20 -2.88 2.12", "O 4.22 -0.60 0.15", "N 1.72 3.95 -0.31", "N -2.18 2.60 -2.73", "N 1.72 -2.96 -2.76", "Si -3.13 1.37 2.90"], "highest_saddle": ["Mo 0.00 0.00 0.00", "O 0.06 -0.93 1.95", "O 0.01 2.28 -0.48", "N 1.81 -1.23 -0.88", "N -1.95 -1.34 -0.97", "N -2.28 0.10 1.38", "O -0.02 -0.80 -2.80", "Si -2.91 -0.09 -0.23", "N 2.54 0.06 1.50", "Si 2.94 -0.06 -0.18", "Si -1.57 -1.24 2.25", "N -2.47 1.41 -0.98", "N 2.52 1.43 -0.94", "Si 1.69 -1.23 2.28", "Si 1.61 2.70 -0.19", "Si -1.60 2.71 -0.23", "O -0.01 -3.15 -0.42", "Si 1.57 -2.86 -0.17", "Si 1.56 -1.16 -2.65", "Si -1.60 -2.88 -0.21", "Si -1.61 -1.20 -2.67", "N -1.95 -2.71 1.47", "N 1.99 -2.71 1.48", "N -1.92 2.83 1.45", "N 1.94 2.80 1.48", "Si -2.81 1.58 2.22", "Si 2.90 1.59 2.26", "N 2.51 0.06 -3.37", "Si 2.89 1.58 -2.64", "Si -2.87 1.58 -2.67", "N -2.52 0.05 -3.40", "O -4.46 -0.44 -0.39"]}, "warnings_in_any_run_including_those_set_aside": {"cutoff_below_recommended": "The cutoff of 420 eV is below the recommended 500 eV.", "changed_orbitals": "An atom's p, d or f electrons moved to other orbitals or atoms between two SCF runs.", "changed_spin": "The magnetic moment of an atom or the cell changed by 0.5 Bohr magnetons between two SCF runs.", "neb_electronic_states": "The barrier may be based on energies from two different electronic states.", "neb_end_point": "The last end point is at least 0.062 eV higher than another geometry on the same side of the energy maximum, so the barrier from this end point is underestimated.", "barrier_in_doubt": "The path is highest at an end point, so it has no barrier, to the accuracy of force_tolerance."}, "run_times": ["a first look at one charge, with several r²SCAN relaxations side by side, in our DFT code (81 atoms): 272 s on 16 vCPUs (AMD EPYC).", "a stretch of the search, which is many r²SCAN relaxations and elastic bands, in our DFT code, 11 runs (81 to 241 atoms): 743 to 7,570 s each on 16 vCPUs (AMD EPYC, Intel Xeon).", "r²SCAN single point, in our DFT code, 11 runs (81 atoms): 10 to 29 s each on 16 vCPUs (AMD EPYC, Intel Xeon).", "r²SCAN single point, at the higher cutoff and on the finer mesh, in our DFT code, 5 runs (241 atoms): 92 to 111 s each on 16 vCPUs (AMD EPYC).", "relaxations in r²SCAN and then in HSE06, in our DFT code, 2 runs (81 atoms): 116 to 148 s each on 16 vCPUs (AMD EPYC).", "elastic bands in r²SCAN and then in HSE06, with their ends' relaxations, in our DFT code, 3 runs (81 atoms): 430 to 762 s each on 16 vCPUs (AMD EPYC).", "HSE06 single point, in our DFT code (81 atoms): 59 s on 16 vCPUs (AMD EPYC)."]}